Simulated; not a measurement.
{"property": "how strain changes a hop's barrier", "host": "β-Si3N4", "formula": "Si3N4", "defect": "an interstitial Cr", "symbol": "Cr_i", "method": "Plane-wave PAW DFT, in a supercell of 168 sites with one k-point away from Γ, Gaussian smearing of 0.01 eV and no symmetry, at 0 K and without vibrations, dispersion or spin–orbit coupling. The starts are the lowest form and the highest saddle of the lowest path for long-range travel that a search with elastic bands had found in r²SCAN, without strain and with an older build. r²SCAN relaxed the atoms to 0.005 eV/Å without strain, and to 0.01 at each strain of the series. The saddle, to twice those forces, came from a minimum-mode search that tested its curvature and order once but not its ends, and was mostly followed by relaxations across that mode and our own Newton steps along it. HSE06 and PBEsol each moved the atoms again, without strain. Each method has its own lattice and elastic constants, and its cutoff's middle is 570 eV in r²SCAN, 510 eV in HSE06 and 510 eV in PBEsol. Each relaxed cell was searched for lower electronic states, with an open shell's net spin held. A strained one starts from the unstrained structure and magnetic order, so another form may come lower under strain. Dipoles come from the stress less the perfect supercell's, averaged over the defect's own symmetry. Charged formation energies have Kumagai and Oba's correction, with r²SCAN's static permittivity and its slope in the strain. Their dipoles take the band edge's own slope, in place of the program's estimated offset. A barrier is a plain difference of energies.", "known_error": "This kind missed its check against measurements. The main methods missed five measured migration volumes, all small, by 93% of their mean size on average. Only one was in a host with a gap, germanium, where r²SCAN has the right sign but over twice the size. No saddle's anisotropy was checked. A migration volume can depend on the supercell's size, mostly in oxides and Ge. In r²SCAN a larger supercell changed 13 of 77 migration volumes by over 10% and 0.5 Å³, with a median of 19% among those. Ten of them were among the 32 in oxides, and two among the five in Ge.", "definitions": "Strain and stress are positive in tension. The conventional cell's a lies along x and its b in the plane of x and y, and tensors are listed as xx, yy, zz, yz, xz and xy. The elastic dipole is minus the formation energy's slope in the strain, with the atoms' chemical potentials fixed. The relaxation volume is that energy's slope in the pressure, where 1 Å³ is 6.24 meV/GPa. It's the crystal's change of volume at a fixed number of sites. An atom's listed neighbours are only its nearest, and may leave out bonds that are over about a tenth longer. A charged defect's values depend on where its electrons go, and have the Fermi level tied to the valence band's top unless they name the conduction band. Where a strain splits either edge, dipoles and slopes take its mean. The barrier is the saddle's energy over the lowest form's, which needn't lie beside it, and leaves out the defect's formation. The migration dipole is the saddle's less the mean over the lowest form's orientations, and a positive migration volume means that pressure raises the barrier. Under biaxial strain the crystal is a film on the named plane with a free face, and under uniaxial stress a bar along the named direction with free sides, both by linear elasticity.", "notes": ["This charge needn't be the stable one at a given Fermi level.", "Without strain, one such path runs only along one line, or any equivalent one, and the search found none as low that spreads further.", "All the methods share a supercell and k-point that needn't have the host's symmetry. Where an unpaired electron has nearly equal orbitals to choose from, that can pick one or turn the dipole."], "host_crystal": {"space_group": "P6_3/m", "a_b_c_Å": {"r²SCAN": [7.605, 7.605, 2.906], "HSE06": [7.598, 7.598, 2.903], "PBEsol": [7.624, 7.624, 2.91]}, "volume_per_atom_Å3": {"r²SCAN": 10.4, "HSE06": 10.36, "PBEsol": 10.46}, "bulk_modulus_GPa": {"r²SCAN": 254, "HSE06": 257, "PBEsol": 241}, "elastic_constants_in_r²SCAN_GPa": {"C11": 436, "C12": 197, "C13": 113, "C33": 569, "C44": 109, "C66": 120}, "band_gap_eV": {"r²SCAN": 4.99, "HSE06": 5.78, "PBEsol": 4.18}, "gap_under_pressure_meV_per_GPa": {"r²SCAN": 14.4, "HSE06": 13.8, "PBEsol": 13.3}}, "lowest_form": {"charge": 1, "net_spin_μB": 5, "structure_in_r²SCAN": {"point_group_within_0.04_Å": "-6", "in_words": "One Cr lies between the sites, with 3 N at 2.34 Å and 3 Si at 2.74 Å. The largest moments, in μB, are 4.28 on Cr.", "nearest_atoms_Å": ["Cr 0.00 0.00 0.00", "N -1.33 -1.92 0.00", "N 2.33 -0.20 0.00", "N -1.00 2.12 0.00", "Si -2.48 1.16 0.00", "Si 2.25 1.57 0.00", "Si 0.23 -2.73 0.00"]}, "Bader_charges_and_volumes_in_r²SCAN": "Cr +0.89 e and 14.0 Å³; the perfect host's N -2.41 e and 15.9 Å³; the perfect host's Si +3.22 e and 3.1 Å³", "elastic_dipole_eV": {"r²SCAN": [6.5, 6.5, 2.3, 0.0, 0.0, 0.0], "HSE06": [6.6, 6.6, 1.8, 0.0, 0.0, 0.0], "PBEsol": [5.0, 5.0, 2.9, 0.0, 0.0, 0.0]}, "relaxation_volume_Å3": {"r²SCAN": 3.3, "HSE06": 3.2, "PBEsol": 2.9}, "relaxation_volume_with_the_Fermi_level_at_the_conduction_band_Å3": {"r²SCAN": 5.6, "HSE06": 5.4, "PBEsol": 5.0}}, "saddle": {"charge": 1, "net_spin_μB": 5, "structure_in_r²SCAN": {"point_group_within_0.04_Å": "-3", "in_words": "One Cr lies between the sites, with 6 N at 2.48 Å and 6 Si at 2.83 Å. The largest moments, in μB, are 4.31 on Cr.", "nearest_atoms_Å": ["Cr 0.00 0.00 0.00", "N -1.01 2.15 -0.72", "N 1.01 -2.15 0.72", "N -1.35 -1.95 -0.72", "N -2.37 0.20 0.72", "N 1.35 1.95 0.72", "N 2.37 -0.20 -0.72", "Si 0.23 -2.72 -0.74", "Si -2.24 -1.55 0.74", "Si 2.24 1.55 -0.74", "Si 2.47 -1.17 0.74", "Si -0.23 2.72 0.74", "Si -2.47 1.17 -0.74"]}, "Bader_charges_and_volumes_in_r²SCAN": "Cr +0.88 e and 14.0 Å³", "elastic_dipole_eV": {"r²SCAN": [7.0, 7.0, 1.6, 0.0, 0.0, 0.0], "HSE06": [6.9, 6.9, 1.4, 0.0, 0.0, 0.0], "PBEsol": [5.6, 5.6, 2.1, 0.0, 0.0, 0.0]}, "relaxation_volume_Å3": {"r²SCAN": 3.4, "HSE06": 3.3, "PBEsol": 3.0}, "relaxation_volume_with_the_Fermi_level_at_the_conduction_band_Å3": {"r²SCAN": 5.7, "HSE06": 5.5, "PBEsol": 5.1}}, "hop": {"largest_moves_between_its_ends": "Cr by (0.0, 0.0, -1.4) Å", "barrier_eV": {"r²SCAN": 0.14, "HSE06": 0.11, "PBEsol": 0.17}, "migration_dipole_eV": {"r²SCAN": [0.5, 0.5, -0.7, 0.0, 0.0, 0.0], "HSE06": [0.4, 0.4, -0.5, 0.0, 0.0, 0.0], "PBEsol": [0.6, 0.6, -0.8, 0.0, 0.0, 0.0]}, "migration_volume_Å3": {"r²SCAN": 0.1, "HSE06": 0.1, "PBEsol": 0.1}, "slopes_of_the_barrier": {"meV_per_%_of_biaxial_strain": {"(0 0 1)": {"r²SCAN": -13, "HSE06": -10, "PBEsol": -14}}, "meV_per_%_of_strain_under_uniaxial_stress": {"[1 0 0]": {"r²SCAN": -4, "HSE06": -3, "PBEsol": -4}}}, "classical_rates_with_an_assumed_prefactor_of_1e13_per_s": {"at_400_°C": "A method's barrier is under 3 kT, so such a rate doesn't apply.", "at_1000_°C": "A method's barrier is under 3 kT, so such a rate doesn't apply."}}, "agreement_of_the_methods": "Each of the defect's volumes and slopes has 3 methods. Of the 5 that aren't close to zero, they agree on every sign, and their range is a median 11% of the largest size.", "series_in_r²SCAN": {"hydrostatic_pressure": {"volume_change_%": [-1.5, 0.0, 1.5], "pressure_GPa": [3.93, 0.0, -3.69], "lowest_form": {"mean_distance_from_Cr_to_its_3_nearest_N_Å": [2.33, 2.339, 2.348]}, "saddle": {"mean_distance_from_Cr_to_its_6_nearest_N_Å": [2.47, 2.48, 2.491]}, "barrier_eV": [0.138, 0.136, 0.133]}, "biaxial_strain_on_(0 0 1)": {"strain_%": [-2.0, -1.0, 0.0, 1.0, 2.0], "stress_GPa": [-12.22, -6.0, 0.0, 5.76, 11.26], "volume_change_per_unit_strain": 1.6, "lowest_form": {"mean_distance_from_Cr_to_its_3_nearest_N_Å": [2.298, 2.318, 2.339, 2.36, 2.381]}, "saddle": {"mean_distance_from_Cr_to_its_6_nearest_N_Å": [2.44, 2.46, 2.48, 2.501, 2.522]}, "barrier_eV": [0.163, 0.149, 0.136, 0.124, 0.113]}, "uniaxial_stress_along_[1 0 0]": {"strain_%": [-1.0, 0.0, 1.0], "stress_GPa": [-3.38, 0.0, 3.43], "volume_change_per_unit_strain": 0.46, "lowest_form": {"mean_distance_from_Cr_to_its_3_nearest_N_Å": [2.334, 2.339, 2.346]}, "saddle": {"mean_distance_from_Cr_to_its_6_nearest_N_Å": [2.475, 2.48, 2.486]}, "barrier_eV": [0.138, 0.136, 0.131]}}, "run_times": ["r²SCAN relaxation and search for lower states of the perfect supercell, in the DFT code (168 atoms): 95 s on 8 vCPUs (AMD EPYC).", "r²SCAN relaxation and search for lower states, in the DFT code (169 atoms): 373 s on 8 vCPUs (Intel Xeon).", "r²SCAN relaxations and searches for lower states under strain of the perfect supercell, in the DFT code, 3 runs (168 atoms): 158 to 314 s each on 8 vCPUs (AMD EPYC).", "r²SCAN relaxations and searches for lower states under strain, in the DFT code (169 atoms): 1,645 s on 8 vCPUs (Intel Xeon).", "r²SCAN saddle search and search for lower states, in the DFT code (169 atoms): 992 s on 8 vCPUs (AMD EPYC).", "r²SCAN saddle searches and searches for lower states under strain, in the DFT code (169 atoms): 1,167 s on 8 vCPUs (AMD EPYC).", "HSE06 relaxation and search for lower states of the perfect supercell, in the DFT code (168 atoms): 25 s on one H200.", "HSE06 relaxation and search for lower states, in the DFT code (169 atoms): 34 s on one H200.", "HSE06 saddle search and search for lower states, in the DFT code (169 atoms): 21 s on one H200.", "PBEsol relaxation and search for lower states of the perfect supercell, in the DFT code (168 atoms): 61 s on 8 vCPUs (AMD EPYC).", "PBEsol relaxation and search for lower states, in the DFT code (169 atoms): 217 s on 8 vCPUs (Intel Xeon).", "PBEsol saddle search and search for lower states, in the DFT code (169 atoms): 210 s on 8 vCPUs (Intel Xeon)."]}